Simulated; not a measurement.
{"formula": "MnRhTeO6", "space_group": "P-31c", "property": "orbital make-up of the electronic states", "method": {"name": "r²SCAN+U (U = 1.7 eV on Mn), with Löwdin's projections of the states", "program": "our DFT code", "known_error": "In our tests on eleven compounds of Cr to Ni, VASP's U, which acts on other orbitals than our DFT code's, gave the d states 1 to 9 points more of the valence edge, in one made the lowest empty state another band's, and moved the d states' centre up by up to 0.4 eV and the anion's p down by up to 0.6 in the five where those were compared, while another choice of orbitals often changes a share by 10 to 60% of itself."}, "notes": ["Our DFT code projects the states on free atoms' orbitals, made orthogonal by Löwdin's method, and our own script averages over energy, so counts and shares are approximate.", "A shell's centre is the mean energy of the middle 80% of its filled states, over all its element's atoms, and its marks are the means around their 10% and 90% points. Its count includes its share of the bonds, so a formally empty shell has one too.", "What a shell has below the lowest energy that is counted, as in the 2s bands of N, O and F, is left out, so its count can be short.", "Energies are from the Fermi level, and states are counted down to −12 eV, or −17 for Te 5s. A shell may have gaps between its marks, so its centre is a mean and needn't be a level. Weight in a distant band can pull a mark far out, and the centre too.", "The U lowers the filled states of the shell that it acts on and raises the empty ones, so these figures depend on its size.", "Densities of states are of both spins, and are converged to about 5%, except beside narrow peaks and in dips. Those at the Fermi level are averaged over about 0.1 eV, so beside a steep edge they take in its tail.", "The rest of the states lies in shells that aren't named, such as most elements' outer s, or in no orbital, as between the atoms. Most metals' empty p shells aren't projected on, so their neighbours' counts and shares take in part of that weight.", "These states are calculated without spin–orbit coupling, which would split Te 5p.", "The remaining notes are on the crystal's structure and ground state.", "The magnetic orders were compared without spin–orbit coupling, which is strong on Rh, and can change which is lowest.", "r²SCAN+U can choose the wrong magnetic order, or give one to a crystal that really has none."], "caution": "The crystal's structure or ground state is in some doubt; see the notes after the results.", "values": {"filled_shells": {"Mn 3d": {"electrons_per_atom": 5.0, "centre_eV": -2.96, "lower_mark_eV": -5.3, "upper_mark_eV": -0.8}, "Rh 4d": {"electrons_per_atom": 7.0, "centre_eV": -2.99, "lower_mark_eV": -6.7, "upper_mark_eV": -0.4}, "Te 5s": {"electrons_per_atom": 0.8, "centre_eV": -10.39, "lower_mark_eV": -10.9, "upper_mark_eV": -4.6}, "Te 5p": {"electrons_per_atom": 1.2, "centre_eV": -6.72, "lower_mark_eV": -7.5, "upper_mark_eV": -3.6}, "O 2p": {"electrons_per_atom": 5.0, "centre_eV": -3.99, "lower_mark_eV": -7.0, "upper_mark_eV": -1.3}}, "states_at_the_fermi_level_per_eV_per_atom": 0.34, "mean_states_per_eV_per_atom_in_ranges_from_the_fermi_level": {"−1.5 to 0 eV": 0.54, "−0.3 to 0 eV": 0.44, "0 to 0.3 eV": 0.34, "0 to 1.5 eV": 0.074}, "shares_at_the_fermi_level_percent": {"Rh 4d": 43, "O 2p": 41, "Mn 3d": 11, "Te 5p": 1, "the rest": 3}, "states_at_the_fermi_level_per_eV_per_atom_of_its_element": {"Mn 3d": 0.34, "Rh 4d": 1.32, "Te 5s": 0.009, "Te 5p": 0.034, "O 2p": 0.21}}, "structure": {"cell": {"a": 5.114, "c": 9.011}, "sites": [["Mn", "2b", 0, 0, 0], ["Rh", "2c", "1/3", "2/3", 0.25], ["Te", "2d", "2/3", "1/3", 0.25], ["O", "12i", 0.0075, 0.3564, 0.6321]], "relaxed_in": "r²SCAN+U (U = 1.7 eV on Mn)", "starting_structure": "a calculated one from the Alexandria database"}, "ground_state": {"method": "r²SCAN+U", "program": "our DFT code", "energy_above_hull_meV_per_atom": 33, "magnetic_order": "ferrimagnetic"}, "notes_on_the_results": {"notes": ["Within 1.5 eV of the Fermi level the density of states, per eV and atom and averaged over about 0.1 eV, is highest (0.81) at −1.05 eV. It stays above half of that from −1.23 to −0.03 eV. Within 1.5 eV of the Fermi level it is lowest (0.000) at +1.40 eV.", "The remaining notes are on the crystal's structure and ground state.", "The electrons with a U may settle in several states, and this is the lowest that a search found in this cell.", "The crystal comes out as a metal with its U, which suits insulators: a U favours moments, and an order of charges or orbitals that would open a gap can be missed."]}, "run_times": {"this_property": ["Our DFT code, r²SCAN+U single point with density of states (18 atoms, 256 k-points, 1,800-point k-mesh for the density of states, spin-polarised): 1.9 min on 16 vCPUs (AMD EPYC)."]}}